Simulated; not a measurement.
{"step": "Mo(NH)(PF3)* → MoN(PF3)* + H*", "face": "β-Mo₂N(001)", "about": "Part of a network of reactions for the thermal atomic layer deposition of Mo2N on itself. The slab was cut from the crystal at rev-vdW-DF2's lattice (a = 4.244, c = 7.987 Å), and is 10.3 Å thick, with its lowest 67% of atoms held and Mo and N outermost. In rev-vdW-DF2 it had the lowest surface energy of 12 endings with the film's own formula, of 8 low-index faces that aren't polar, each in its smallest cell. In rev-vdW-DF2's tests of this slab with Cl, CO and an adatom, a finer k-mesh than the energies' moved an energy of adsorption by up to 0.03 eV (1.3%), a wider cell (where the site was the same) by 0.01 eV (0.4%), and more held layers by 0.01 eV (0.6%), where the percentages are of those energies' mean size. In rev-vdW-DF2 3.5% of the bulk crystal's phonon modes are imaginary, down to 125i cm⁻¹, so it may distort, though this slab didn't. By that functional's static energies this ending would take up more N wherever the film is stable, so a lone fragment here binds to a face that would probably be partly covered. Vibrations are taken on a rigid slab, so by the reduced mass the stretch of a bond to one of its N, other than H's, can be a quarter or more too low. The film is taken to be this form of the crystal, though it may grow in another, or be amorphous.", "method": "Plane-wave PAW DFT in our DFT code. rev-vdW-DF2 made the structures and vibrations, from starts that learned potentials proposed, and r²SCAN+rVV10, optB88-vdW and RPBE are single points on those structures. optB88-vdW is close kin to rev-vdW-DF2, so their agreement shows little, and RPBE has no dispersion, so it binds large fragments too weakly. A star marks what is adsorbed. Each fragment is alone in its cell on a clean face, where a film that grows is crowded and rough. Energies are electronic, with no zero-point energy unless they say so. The slab is Mo72N36, with its lowest 72 atoms held, in a cell of 1.08 nm² by 27.5 Å, with a dipole correction. Its k-mesh is 2×2 shifted for structures and 3×3 shifted for energies, which are extrapolated from a Gaussian smearing of 0.2 eV. Each energy had a search for lower electronic states. rev-vdW-DF2's also tested for a magnet, and the other methods have spin only where it found one. Wavenumbers are with the slab held still, so by the reduced mass the stretch of a bond to one of its atoms is too low, by up to about half where that atom is much the lighter. Reactants and products are each at their lowest found, and apart, from runs that aren't among those timed here. Atoms count as bonded within 1.22 times the sum of their covalent radii plus 0.1 Å, and hollows of different stacking aren't told apart.", "search": "The learned potential PET-MAD began 18 scans and 40 guesses with the bonds half made, and refined the lowest, which it also tried at 24 other places. Another learned potential climbed from 32 copies of the lowest tops. A second search began from a low pose of Mo(NH)(PF3)* that DFT had relaxed, and DFT also tried pulling that apart. DFT tried 3 of the lowest paths, and a lower one may exist. Moves between sites and conformers are taken to be faster than the step. One calculator jumped between all these structures, which is the likely cause of any warning on its trajectory's energy.", "known_errors": ["Against 15 barriers of small molecules on Ru, Rh, Ir and NiAl, derived from measurements (three are those of functionals that match molecular beams, one of them RPBE), the mean absolute error was 0.41 eV (46% of the mean size) in rev-vdW-DF2, 0.50 (55%) in r²SCAN+rVV10, 0.35 (39%) in optB88-vdW and 0.16 (18%) in RPBE. On average rev-vdW-DF2 put the 7 from the gas 0.56 eV (77%) too low, the 5 splittings on the surface 0.29 eV (31%) too low and the 3 recombinations 0.28 eV (22%) too high. In rev-vdW-DF2, 29 differences between them of over 0.2 eV (0.87 on average) were 58% off, and 86% had the right sign. So rev-vdW-DF2 missed our pass mark (0.2 eV and 25%, with differences under 50% off and 85% right in sign). RPBE met it. Trends between faces are barely tested. No measured case had a halogen, a precursor or a large ligand, or was on Mo or a silicide.", "In all 26 whole reactions that were checked against tabulated enthalpies (of metal halides, carbonyls and RuO₄), all four methods put the way from the gaseous precursor to the film too far uphill, by a mean 1.6 to 1.9 eV a molecule (47% to 57% of the mean size). Their spread doesn't show this error, and how it's shared among the steps is unknown.", "A random 162 steps were searched again on PET-MAD alone, about three times as hard and from another seed. In rev-vdW-DF2 its top was over 0.1 eV lower (about 14% of a typical barrier) in 24, and that much higher in 11. Only 10 of the lower ones were converged saddles that lead to the products, and those were at most 0.5 eV lower.", "As a test of the program alone, VASP made r²SCAN+rVV10 single points on the same structures for 1099 steps of smaller fragments without spin. Its barriers differed from our DFT code's by a mean 0.004 eV (0.6% of their mean size), and by at most 0.03."], "outcome": "The top is a saddle that was converged on DFT's forces, with a negative curvature along its mode. DFT relaxations from its two sides gave the structures before and after it. Those could stop at 0.05 eV/Å, so either may be a shelf and no true minimum.", "top_above_the_reactants_eV": {"rev-vdW-DF2": 1.38, "r²SCAN+rVV10": 1.48, "optB88-vdW": 1.44, "RPBE": 1.44, "range": "0.10 eV, 7% of their mean size (0.10 eV without RPBE)"}, "reaction_energy_eV": {"rev-vdW-DF2": 0.18, "r²SCAN+rVV10": 0.39, "optB88-vdW": 0.23, "RPBE": 0.14, "range": "0.25 eV, 106% of their mean size (0.21 eV without RPBE)", "signs": "agree"}, "rates": {"about": "By transition-state theory, at kT/h over the highest in free energy of the top and the two sides, with no tunnelling, diffusion or count of equivalent paths. Where two fragments meet, a constant is per site, and is to be multiplied by both coverages. The adsorbate's atoms vibrate harmonically on a rigid slab, with imaginary modes and those under 50 cm⁻¹ raised to that, which understates the entropy of what is loosely bound.", "°C": [200, 300, 400], "forward": {"rev-vdW-DF2_zero_point_change_to_the_top_eV": -0.19, "rev-vdW-DF2_prefactor_over_the_top_at_300_°C_per_s": "1.2e+13", "log10_rate_constant_per_s": {"rev-vdW-DF2": [0.4, 2.7, 4.3], "r²SCAN+rVV10": [-0.7, 1.7, 3.5], "optB88-vdW": [-0.2, 2.1, 3.8], "RPBE": [-0.3, 2.1, 3.8], "range": [1.1, 1.0, 0.8], "range_without_RPBE": [1.1, 1.0, 0.8]}}, "backward": {"rev-vdW-DF2_zero_point_change_to_the_top_eV": -0.03, "rev-vdW-DF2_prefactor_over_the_top_at_300_°C_per_s": "4.3e+12", "log10_rate_constant_per_s": {"rev-vdW-DF2": [0.1, 2.3, 3.9], "r²SCAN+rVV10": [1.3, 3.3, 4.8], "optB88-vdW": [0.1, 2.3, 3.9], "RPBE": [-0.9, 1.5, 3.2], "range": [2.2, 1.8, 1.6], "range_without_RPBE": [1.2, 1.0, 0.9]}}}, "in_rev-vdW-DF2": {"apart": {"Mo(NH)(PF3)*": "Mo to 4 Mo and 1 N; F to 1 Mo (×2); P to 2 Mo; N to 2 Mo", "MoN(PF3)*": "Mo to 4 Mo; P to 1 Mo; N to 2 Mo", "H*": "H to 4 Mo"}, "along_the_path": {"before": {"eV_against_the_top_on_the_structures_mesh": -1.36, "parting_N6–H7_Å": 1.03, "bonded": "Mo to 4 Mo and 1 N; F to 1 Mo (×2); P to 2 Mo; N to 2 Mo"}, "top": {"eV_against_the_top_on_the_structures_mesh": 0.0, "parting_N6–H7_Å": 1.45, "bonded": "Mo to 4 Mo and 1 N; F to 1 Mo (×2); P to 2 Mo; N to 2 Mo; H to 1 Mo"}, "after": {"eV_against_the_top_on_the_structures_mesh": -0.41, "parting_N6–H7_Å": 2.23, "bonded": "Mo to 4 Mo and 1 N; F to 1 Mo (×2); P to 1 Mo; N to 2 Mo; H to 2 Mo"}}, "at_the_top": {"bonds_to_the_slab_Å": {"Mo1–N(s)": [2.0], "Mo1–Mo(s)": [2.59, 2.61, 2.93, 2.98], "F2–Mo(s)": [2.25], "P3–Mo(s)": [2.99, 3.0], "F5–Mo(s)": [2.34], "N6–Mo(s)": [2.07, 2.17], "H7–Mo(s)": [1.91]}, "own_bonds_Å": {"Mo1–P3": 2.34, "F2–P3": 1.76, "P3–F4": 1.62, "P3–F5": 1.73, "Mo1–N6": 2.02}, "bader_charge_e": -1.24, "bader_charges_e": {"Mo1": 0.76, "F2": -0.77, "P3": 1.51, "F4": -0.79, "F5": -0.78, "N6": -1.16, "H7": -0.01}, "work_function_eV": {"clean": 4.15, "with_it": 4.61}, "d_band_centre_of_the_bonded_atoms_when_clean_eV": -0.3, "largest_move_of_a_slab_atom_Å": 0.49, "wavenumbers_cm-1": "1260i 69 103 127 131 136 150 213 245 296 319 321 337 383 415 466 506 547 614 728 1174", "structure_Å": "Mo1 0.00 0.00 1.48; F2 1.17 -3.58 1.92; P3 0.01 -2.27 2.07; F4 0.03 -2.46 3.67; F5 -1.16 -3.53 1.93; N6 -0.15 2.01 1.34; H7 0.50 3.24 0.96; Mo(s) -1.47 1.92 -0.26; Mo(s) 1.49 -1.16 -0.29; N(s) -0.04 0.35 -0.49; Mo(s) 1.42 1.99 -0.15; Mo(s) -1.62 -1.18 -0.20; Mo(s) 1.44 -4.07 -0.26; Mo(s) -1.52 -4.10 -0.31"}}, "notes_on_the_results": {"doubts": ["MoN(PF3)* has a ligand that touches its Mo only by another atom than the usual P, which is 3.33 Å away."]}, "run_times": ["a search for a fragment's poses with the learned potential PET-MAD (115 atoms): 1,851 s on 16 vCPUs (AMD EPYC).", "a search for a step's saddles with the learned potential PET-MAD, 2 runs (115 atoms): 1,004 to 2,822 s each on 16 vCPUs (Intel Xeon).", "rev-vdW-DF2 search for a saddle and its ends in our DFT code, with the learned potential PET-MAD choosing the steps, 4 runs (115 atoms): 945 to 4,340 s each on 16 vCPUs (Intel Xeon).", "rev-vdW-DF2 relaxation of a slab in our DFT code (108 atoms): 56 s on 16 vCPUs (AMD EPYC).", "rev-vdW-DF2 single point on a slab in our DFT code, with a search for lower electronic states, 2 runs (108 atoms): 31 to 1,487 s each on 16 vCPUs (AMD EPYC, Intel Xeon).", "r²SCAN+rVV10 single point on a slab in our DFT code, with a search for lower electronic states, 2 runs (108 to 115 atoms): 227 to 449 s each on 16 vCPUs (AMD EPYC, Intel Xeon).", "optB88-vdW single point on a slab in our DFT code, with a search for lower electronic states, 2 runs (108 to 115 atoms): 81 to 95 s each on 16 vCPUs (AMD EPYC, Intel Xeon).", "RPBE single point on a slab in our DFT code, with a search for lower electronic states, 2 runs (108 to 115 atoms): 73 to 122 s each on 16 vCPUs (AMD EPYC, Intel Xeon).", "searches for saddles and their ends with a learned potential, and not DFT (115 atoms): 9 s on one shared H100.", "rev-vdW-DF2 single point on a slab in our DFT code, with a search for lower electronic states (115 atoms): 552 s on 32 vCPUs (AMD EPYC).", "rev-vdW-DF2 force constants of an adsorbate by finite differences in our DFT code, 2 runs (115 atoms): 820 to 882 s each on 16 vCPUs (AMD EPYC)."]}